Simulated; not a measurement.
{"formula": "RbPH2Cl8", "space_group": "P-1", "property": "band gap", "method": {"name": "HSE06, without phonons or spin–orbit coupling, but for the values that name the coupling", "program": "dft", "known_error": "In our tests on 150 semiconductors to which it gave 1 to 4 eV, HSE06 missed the measured gap by 0.3 eV on average, and was up to about 1 eV too narrow in ionic ones."}, "notes": ["Coordinates of k are in the reciprocal axes of the conventional cell."], "caution": "The crystal's structure or ground state is in some doubt; see the notes after the results.", "values": {"band_gap_eV": 3.35, "gap_type": "indirect", "valence_top_at": "zone-boundary point k = (0.5, 0, 0.5)", "conduction_bottom_at": "Γ", "least_direct_gap_eV": 3.47, "least_direct_gap_at": "zone-boundary point k = (0.5, 0.5, 0)", "band_gap_with_spin_orbit_eV": 3.35}, "structure": {"cell": {"a": 6.086, "b": 6.193, "c": 7.589, "alpha": 74.53, "beta": 83.72, "gamma": 83.23}, "sites": [["Rb", "1a", 0, 0, 0], ["P", "1g", 0, 0.5, 0.5], ["H", "2i", 0.3913, 0.2112, 0.2759], ["Cl", "2i", 0.0959, 0.5413, 0.7544], ["Cl", "2i", 0.1999, 0.1765, 0.5463], ["Cl", "2i", 0.2811, 0.6663, 0.3562], ["Cl", "2i", 0.4594, 0.2092, 0.1075]], "relaxed_in": "r²SCAN+rVV10", "starting_structure": "a calculated one from the Alexandria database"}, "ground_state": {"method": "r²SCAN+rVV10", "program": "dft", "energy_above_hull_meV_per_atom": 23, "band_gap_eV": 2.34, "magnetic_order": "none"}, "notes_on_the_results": {"notes": ["Spin–orbit coupling doesn't change the gap in r²SCAN on this structure, and so is taken not to change HSE06's.", "The remaining notes are on the crystal's structure and ground state.", "The crystal's strongest bonds, judged by their lengths, formed layers before its relaxation, and now form a three-dimensional network."]}, "run_times": {"this_property": ["HSE06 single point with band energies (12 atoms, 45 k-points, bands at 8 k-points): 16 s on 16 vCPUs (Intel Xeon).", "r²SCAN single point (12 atoms, 36 k-points): 14 s on 4 vCPUs (Intel Xeon).", "r²SCAN single point (12 atoms, 144 k-points): 8 s on 16 vCPUs (AMD EPYC).", "r²SCAN single point with band energies, 2 runs (12 atoms, 36 k-points): 10 s (bands at 150 k-points) and 10 s (bands at 52 k-points) on 16 vCPUs (Intel Xeon).", "r²SCAN single point with band energies (12 atoms, 36 k-points, bands at 30 k-points): 18 s on 4 vCPUs (Intel Xeon).", "r²SCAN+SOC single point with band energies (12 atoms, 36 k-points, with a search for the band edges over many further k-points): 17 s on 16 vCPUs (Intel Xeon).", "Together these used 18 vCPU-minutes.", "Of these, the runs added for a study of the band edges with spin–orbit coupling (methods run: r²SCAN, r²SCAN+SOC) used 14 vCPU-minutes.", "A calculation may also rest on runs that weren't added for it."]}}